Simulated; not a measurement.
{"material": "Hf0.5Zr0.5O2 with Y on 12.5% of the cation sites, Ge on 6.25% of the cation sites and compensating vacancies on 3.12% of the O sites, stress-free", "wanted": "its permittivity, stiffness and piezoelectric constants", "series": ["Hf0.5Zr0.5O2 with 4 X on cation sites, 2 Ge on cation sites and 2 anion vacancies, in a cell of 32 formula units, stress-free: the element X changes", "Hf0.5Zr0.5O2 with 4 Y on cation sites, 2 X on cation sites and 2 anion vacancies, in a cell of 32 formula units, stress-free: the element X changes", "Hf0.5Zr0.5O2 with 2n Y on cation sites, n Ge on cation sites and n anion vacancies, in a cell of 32 formula units, stress-free: the number n changes", "Fluorite oxides with 4 Y on cation sites, 2 Ge on cation sites and 2 anion vacancies, in a cell of 32 formula units, stress-free: the host changes"], "method": "Plane-wave PAW DFT in our DFT code, at 0 K, in a neutral periodic cell of 32 formula units, Hf13Zr13Y4Ge2O62, with a smooth cutoff centred at 570 eV (510 in HSE06). Structures were searched with the learned potential PET-MAD, and relaxed on the forces of r²SCAN+rVV10. The cations are in one fixed quasi-random arrangement. Vacancies and guest anions are on the lowest sites that a search of each stress-free phase found. The search for the tetragonal phase leans against forms in which Hf and Zr lose their eighth bond, so such a form can lie lower. The cell's edges are relaxed and its angles held, but for the monoclinic one. Values in r²SCAN, PBEsol, LDA and HSE06 are each relaxed again in that functional, on its own lattice. Gaps are between the last filled and the first empty level on four k-points that include Γ, after a search for lower electronic states. Optical permittivities and Born charges are by perturbation theory, on k-points that our DFT code refines. The ions' harmonic response, the stiffness and the Berry phases are by finite differences on the k-point (¼, ¼, ¼), and in HSE06 on those four points.", "definitions": "Permittivities are relative and at fixed strain, stiffnesses are at fixed field, and piezoelectric constants are the proper ones. All are those of one domain, with no part from moving walls, hopping defects or a change of phase. Axes 1, 2 and 3 are x, y and z, which lie along or near each cell's a, b and c. In the polar phase a is the long axis, and c points along the polarisation as counted from the fluorite structure. The tetragonal phase has a cell like the fluorite's, and its fourfold axis is that of its largest shift, which is usually a. d33f is along c, with the plane across it clamped. A mean is a third of the trace. The effective polar frequency is that at which one vibration with all the Born charges' strength would give the ions' part of the permittivity. The shifts are means along axis 3, for a field or a strain along it, and linearity is tested only there. Coordinations are Hoppe's effective ones.", "known_errors": ["Mean errors of r²SCAN+rVV10 against measurements at room temperature, with marks that were set beforehand: monoclinic and polar fluorites' static permittivity, 17% on 4 values (mark 25%); bulk yttria-stabilised zirconia's static permittivity, 21% on 4 values (mark 20%) and 44% on 1 change with doping, which misses; doped tetragonal and cubic films' static permittivity, 41% on 6 values (mark 25%), which misses; yttria-stabilised zirconia's optical permittivity, 9% on 1 value (mark 10%).", "For HfO2 and its alloys alone, the sizes were off by these amounts: static permittivity −31 to +145% (8 values).", "For ZrO2 and its alloys alone, the sizes were off by these amounts: static permittivity −11 to +27% (6 values); optical permittivity +9% (1 value).", "Laboratories differ by up to about half on these permittivities. Stiffnesses, piezoelectric constants, strained films and uncompensated vacancies weren't checked against measurements.", "Against denser k-meshes, in one or two doped cells, the semilocal permittivities, stiffnesses and e33 moved by 0.2% at most, and the shears' e by under 2%, but the one k-point splits tetragonal HfO2's two equal principal values by up to 6%.", "In 16 polar cells VASP, along our DFT code's patterns of shifts, differed on average by 2.9% in the ions' part of ε33, 3.7% in e33 and 0.6% in C33.", "In 3 doped hafnias, the standard deviation between two or three quasi-random arrangements was 0 to 2% in the monoclinic phase's mean static permittivity, 1 to 5% in the polar one's, 18 to 39% in the tetragonal one's and 7 to 43% in e33.", "In 5 doped zirconias, the standard deviation between two or three quasi-random arrangements was 0 to 1% in the monoclinic phase's mean static permittivity, 1 to 10% in the polar one's, 2 to 7% in the tetragonal one's and 3 to 32% in e33."], "doubts": ["Some of these results are doubtful; see the notes after them."], "phases": {"polar orthorhombic (Pca2₁)": {"mean_static_permittivity": {"r²SCAN+rVV10": 24.5, "r²SCAN": 25.0, "PBEsol": 26.1, "LDA": 27.8, "HSE06": 24.3}, "static_permittivity_11_22_33": {"r²SCAN+rVV10": [20.0, 24.2, 29.3], "r²SCAN": [20.5, 25.2, 29.3], "PBEsol": [21.3, 26.1, 30.9], "LDA": [20.7, 25.4, 37.3], "HSE06": [19.9, 24.3, 28.7]}, "mean_optical_permittivity": {"r²SCAN+rVV10": 4.67, "r²SCAN": 4.65, "PBEsol": 5.09, "LDA": 5.09, "HSE06": 4.35}, "e33_C_per_m2": {"r²SCAN+rVV10": -1.11, "r²SCAN": -1.01, "PBEsol": -1.19, "LDA": -1.91, "HSE06": -0.94}, "e31_C_per_m2": {"r²SCAN+rVV10": -0.63, "r²SCAN": -1.04, "PBEsol": -0.67, "LDA": -0.01, "HSE06": -1.13}, "e32_C_per_m2": {"r²SCAN+rVV10": -0.97, "r²SCAN": -1.0, "PBEsol": -0.96, "LDA": -1.0, "HSE06": -0.94}, "e15_C_per_m2": {"r²SCAN+rVV10": 0.06, "r²SCAN": 0.01, "PBEsol": 0.07, "LDA": 0.09, "HSE06": 0.0}, "e24_C_per_m2": {"r²SCAN+rVV10": 0.72, "r²SCAN": 0.69, "PBEsol": 0.74, "LDA": 0.79, "HSE06": 0.64}, "d33_pm_per_V": {"r²SCAN+rVV10": -2.7, "r²SCAN": -2.0, "PBEsol": -3.3, "LDA": -8.1, "HSE06": -1.7}, "d31_pm_per_V": {"r²SCAN+rVV10": -0.2, "r²SCAN": -2.1, "PBEsol": -0.2, "LDA": 3.7, "HSE06": -2.7}, "d32_pm_per_V": {"r²SCAN+rVV10": -1.7, "r²SCAN": -1.4, "PBEsol": -1.6, "LDA": -1.7, "HSE06": -1.2}, "d15_pm_per_V": {"r²SCAN+rVV10": 1.0, "r²SCAN": 0.2, "PBEsol": 1.3, "LDA": 1.1, "HSE06": 0.1}, "d24_pm_per_V": {"r²SCAN+rVV10": 11.7, "r²SCAN": 11.4, "PBEsol": 13.5, "LDA": 14.7, "HSE06": 10.8}, "d33f_pm_per_V": {"r²SCAN+rVV10": -3.34, "r²SCAN": -3.02, "PBEsol": -3.93, "LDA": -7.55, "HSE06": -2.77}, "C11_C22_C33_GPa": {"r²SCAN+rVV10": [327, 369, 357], "r²SCAN": [304, 363, 355], "PBEsol": [312, 353, 339], "LDA": [335, 377, 342], "HSE06": [295, 368, 360]}, "C23_C13_C12_GPa": {"r²SCAN+rVV10": [120, 101, 127], "r²SCAN": [116, 92, 116], "PBEsol": [115, 96, 122], "LDA": [123, 104, 137], "HSE06": [115, 86, 111]}, "C44_C55_C66_GPa": {"r²SCAN+rVV10": [63, 66, 96], "r²SCAN": [62, 61, 92], "PBEsol": [56, 61, 90], "LDA": [54, 65, 97], "HSE06": [62, 60, 91]}, "Hill_bulk_and_shear_moduli_GPa": {"r²SCAN+rVV10": [193, 88], "r²SCAN": [184, 86], "PBEsol": [185, 82], "LDA": [195, 84], "HSE06": [181, 86]}, "gap_eV": {"r²SCAN+rVV10": 4.23, "r²SCAN": 4.27, "PBEsol": 3.67, "LDA": 3.69, "HSE06": 5.41}, "lattice_constants_A": {"r²SCAN+rVV10": [5.245, 5.084, 5.109], "r²SCAN": [5.263, 5.095, 5.125], "PBEsol": [5.236, 5.078, 5.102], "LDA": [5.186, 5.039, 5.058], "HSE06": [5.256, 5.089, 5.118]}, "what_explains_them_in_r²SCAN+rVV10": {"volume_per_cation_site_A3": 34.06, "density_g_per_cm3": 7.617, "by_element": {"Y": {"coordination": 6.8, "bond_A": 2.283, "bader_charge_e": 2.26, "mean_born_charge_e": 3.99, "shift_against_O_pm_per_MV_per_cm": 1.44, "shift_against_O_pm_per_percent_of_strain": -1.74}, "Hf": {"coordination": 6.4, "bond_A": 2.12, "bader_charge_e": 2.72, "mean_born_charge_e": 5.16, "shift_against_O_pm_per_MV_per_cm": 1.11, "shift_against_O_pm_per_percent_of_strain": -0.82}, "Zr": {"coordination": 6.4, "bond_A": 2.138, "bader_charge_e": 2.68, "mean_born_charge_e": 5.27, "shift_against_O_pm_per_MV_per_cm": 1.08, "shift_against_O_pm_per_percent_of_strain": -0.53}, "Ge": {"coordination": 4.4, "bond_A": 1.825, "bader_charge_e": 2.48, "mean_born_charge_e": 3.92, "shift_against_O_pm_per_MV_per_cm": 0.87, "shift_against_O_pm_per_percent_of_strain": -1.73}, "O": {"coordination": 3.1, "bond_A": 2.104, "bader_charge_e": -1.36, "mean_born_charge_e": -2.57}}, "largest_shear_stress_that_the_held_shape_leaves_GPa": 1.8, "anions'_mean_polar_shift_A": 0.237, "vacancies'_and_guest_anions'_sites": [{"what": "anion vacancy", "bonded_sites": ["Ge", "Hf", "Hf"], "nearest_dopant_A": 2.2, "nearest_vacancy_A": 3.0}, {"what": "anion vacancy", "bonded_sites": ["Ge", "Ge", "Zr"], "nearest_dopant_A": 2.0, "nearest_vacancy_A": 3.0}], "effective_polar_frequency_per_cm": 282, "ions'_part_of_the_permittivity_33": {"linear": 24.6, "between fields of ±1 MV/cm": 25.0}, "with_the_ions_clamped": {"e33_C_per_m2": 0.5, "C33_GPa": 427}, "ions'_part_of_e33_C_per_m2": {"linear": -1.61, "between strains of ±0.5%": -1.62}}, "second_code": {"method": "VASP 6.6.1, in r²SCAN+rVV10 at 600 eV on a shifted 2×2×2 k-mesh, from its own forces, stresses and Berry phases at our DFT code's structure, with the ions free only along our DFT code's patterns of shifts", "ions'_part_of_the_permittivity_33": {"our DFT code": 24.64, "VASP": 24.35}, "e33_C_per_m2": {"our DFT code": -1.11, "VASP": -1.12}, "C33_GPa": {"our DFT code": 357, "VASP": 359}}}, "tetragonal (P4₂/nmc)": {"mean_static_permittivity": {"r²SCAN+rVV10": 33.5, "r²SCAN": 34.9, "PBEsol": 37.0, "LDA": 32.3, "HSE06": 32.0}, "static_permittivity's_principal_values": {"r²SCAN+rVV10": [30.0, 33.1, 37.4], "r²SCAN": [25.2, 37.7, 41.7], "PBEsol": [33.5, 36.5, 41.1], "LDA": [28.8, 32.1, 35.9], "HSE06": [23.6, 33.0, 39.3]}, "mean_optical_permittivity": {"r²SCAN+rVV10": 4.74, "r²SCAN": 4.7, "PBEsol": 5.16, "LDA": 5.17, "HSE06": 4.4}, "Hill_bulk_and_shear_moduli_GPa": {"r²SCAN+rVV10": [189, 58]}, "gap_eV": {"r²SCAN+rVV10": 4.35, "r²SCAN": 4.35, "PBEsol": 3.87, "LDA": 3.91, "HSE06": 5.54}, "lattice_constants_A": {"r²SCAN+rVV10": [5.117, 5.148, 5.085], "r²SCAN": [5.123, 5.178, 5.101], "PBEsol": [5.109, 5.136, 5.077], "LDA": [5.069, 5.084, 5.035], "HSE06": [5.112, 5.173, 5.096]}, "share_of_Hf_and_Zr_with_eight_bonds_of_those_that_vacancies_allow": {"r²SCAN+rVV10": 0.77, "r²SCAN": 0.77, "PBEsol": 0.87, "LDA": 0.87, "HSE06": 0.67}, "what_explains_them_in_r²SCAN+rVV10": {"volume_per_cation_site_A3": 33.49, "density_g_per_cm3": 7.747, "by_element": {"Y": {"coordination": 7.3, "bond_A": 2.307, "bader_charge_e": 2.26, "mean_born_charge_e": 3.97, "shift_against_O_pm_per_MV_per_cm": 0.84}, "Hf": {"coordination": 6.7, "bond_A": 2.141, "bader_charge_e": 2.73, "mean_born_charge_e": 5.25, "shift_against_O_pm_per_MV_per_cm": 1.16}, "Zr": {"coordination": 6.5, "bond_A": 2.146, "bader_charge_e": 2.69, "mean_born_charge_e": 5.33, "shift_against_O_pm_per_MV_per_cm": 1.35}, "Ge": {"coordination": 4.0, "bond_A": 1.789, "bader_charge_e": 2.49, "mean_born_charge_e": 3.8, "shift_against_O_pm_per_MV_per_cm": 0.68}, "O": {"coordination": 3.2, "bond_A": 2.114, "bader_charge_e": -1.36, "mean_born_charge_e": -2.6}}, "largest_shear_stress_that_the_held_shape_leaves_GPa": 1.7, "anions'_mean_tetragonal_shift_along_a_b_c_A": [0.13, 0.19, 0.0], "vacancies'_and_guest_anions'_sites": [{"what": "anion vacancy", "bonded_sites": ["Hf", "Hf", "Hf", "Y"], "nearest_dopant_A": 2.1, "nearest_vacancy_A": 5.7}, {"what": "anion vacancy", "bonded_sites": ["Hf", "Zr", "Zr", "Zr"], "nearest_dopant_A": 4.2, "nearest_vacancy_A": 5.7}], "effective_polar_frequency_per_cm": 236, "ions'_part_of_the_permittivity_33": {"linear": 29.1, "between fields of ±1 MV/cm": 29.1}}}, "monoclinic (P2₁/c)": {"mean_static_permittivity": {"r²SCAN+rVV10": 17.8, "r²SCAN": 18.2, "PBEsol": 18.6, "LDA": 17.7, "HSE06": 17.6}, "static_permittivity's_principal_values": {"r²SCAN+rVV10": [15.2, 18.4, 19.6], "r²SCAN": [15.7, 18.8, 20.2], "PBEsol": [15.9, 19.3, 20.7], "LDA": [15.1, 18.4, 19.6], "HSE06": [15.4, 18.1, 19.5]}, "mean_optical_permittivity": {"r²SCAN+rVV10": 4.55, "r²SCAN": 4.51, "PBEsol": 4.93, "LDA": 4.94, "HSE06": 4.22}, "Hill_bulk_and_shear_moduli_GPa": {"r²SCAN+rVV10": [154, 84]}, "gap_eV": {"r²SCAN+rVV10": 4.07, "r²SCAN": 4.06, "PBEsol": 3.44, "LDA": 3.5, "HSE06": 5.22}, "lattice_constants_A": {"r²SCAN+rVV10": [5.274, 5.16, 5.201], "r²SCAN": [5.33, 5.188, 5.189], "PBEsol": [5.286, 5.164, 5.19], "LDA": [5.222, 5.116, 5.157], "HSE06": [5.33, 5.189, 5.173]}, "what_explains_them_in_r²SCAN+rVV10": {"angles_deg": [90.0, 90.0, 99.0], "volume_per_cation_site_A3": 34.95, "density_g_per_cm3": 7.422, "by_element": {"Y": {"coordination": 6.3, "bond_A": 2.252, "bader_charge_e": 2.24, "mean_born_charge_e": 3.96, "shift_against_O_pm_per_MV_per_cm": 0.59}, "Hf": {"coordination": 6.5, "bond_A": 2.117, "bader_charge_e": 2.71, "mean_born_charge_e": 5.08, "shift_against_O_pm_per_MV_per_cm": 0.56}, "Zr": {"coordination": 6.6, "bond_A": 2.14, "bader_charge_e": 2.68, "mean_born_charge_e": 5.17, "shift_against_O_pm_per_MV_per_cm": 0.55}, "Ge": {"coordination": 5.3, "bond_A": 1.893, "bader_charge_e": 2.5, "mean_born_charge_e": 4.19, "shift_against_O_pm_per_MV_per_cm": 0.46}, "O": {"coordination": 3.2, "bond_A": 2.114, "bader_charge_e": -1.36, "mean_born_charge_e": -2.54}}, "largest_shear_stress_that_the_held_shape_leaves_GPa": 2.1, "vacancies'_and_guest_anions'_sites": [{"what": "anion vacancy", "bonded_sites": ["Ge", "Hf", "Y"], "nearest_dopant_A": 2.1, "nearest_vacancy_A": 2.6}, {"what": "anion vacancy", "bonded_sites": ["Ge", "Hf", "Y"], "nearest_dopant_A": 2.1, "nearest_vacancy_A": 2.6}], "effective_polar_frequency_per_cm": 340, "ions'_part_of_the_permittivity_33": {"linear": 14.0, "between fields of ±1 MV/cm": 14.0}}}}, "changes": {"from": "Hf0.5Zr0.5O2, stress-free", "the polar phase's mean static permittivity": {"r²SCAN+rVV10": 1.6, "r²SCAN": 1.4, "PBEsol": 1.9, "LDA": 5.1, "HSE06": 1.6, "methods_agree_on_the_sign": "yes"}, "the polar phase's e33, in C/m²": {"r²SCAN+rVV10": 0.41, "r²SCAN": 0.36, "PBEsol": 0.25, "LDA": -0.3, "HSE06": 0.41, "methods_agree_on_the_sign": "no"}, "the polar phase's d33 with its plane clamped, in pm/V": {"r²SCAN+rVV10": 0.54, "r²SCAN": 0.46, "PBEsol": -0.11, "LDA": -3.39, "HSE06": 0.55, "methods_agree_on_the_sign": "no"}, "the tetragonal phase's mean static permittivity": {"r²SCAN+rVV10": -26.7, "r²SCAN": -42.4, "PBEsol": -26.4, "LDA": -13.9, "HSE06": -30.9, "methods_agree_on_the_sign": "yes"}, "the monoclinic phase's mean static permittivity": {"r²SCAN+rVV10": -0.7, "r²SCAN": -0.6, "PBEsol": -0.8, "LDA": -0.8, "HSE06": -0.5, "methods_agree_on_the_sign": "yes"}}, "r²SCAN+rVV10_structure_of_the_polar_phase": {"cell_A": [[10.49, 0.0, 0.0], [0.0, 10.167, 0.0], [0.0, 0.0, 10.218]], "fractional_positions": {"Y": "0.9881 0.9958 0.9983; 0.4939 0.5045 0.4996; 0.5106 0.2570 0.2492; 0.2620 0.4966 0.7516", "Hf": "0.9845 0.9944 0.5001; 0.0104 0.7609 0.2597; 0.0030 0.4828 0.4903; 0.0207 0.2551 0.7446; 0.7233 0.7824 0.4936; 0.7351 0.2601 0.4965; 0.5145 0.7580 0.2430; 0.4845 0.4947 0.0023; 0.5141 0.2621 0.7520; 0.2677 0.9877 0.2547; 0.2214 0.7576 0.0034; 0.2307 0.7576 0.5017; 0.2389 0.2599 0.0018", "Zr": "0.0001 0.7569 0.7504; 0.9981 0.4917 0.0061; 0.0197 0.2510 0.2476; 0.7645 0.9989 0.7440; 0.7646 0.9960 0.2450; 0.7427 0.7555 0.0033; 0.7655 0.4893 0.2556; 0.7330 0.2606 0.0048; 0.4795 0.9889 0.9953; 0.4832 0.9995 0.5032; 0.2615 0.9875 0.7550; 0.2652 0.4958 0.2487; 0.2453 0.2561 0.4994", "Ge": "0.7685 0.4524 0.7587; 0.5050 0.7526 0.7413", "O": "0.8550 0.8586 0.8702; 0.8765 0.8535 0.6170; 0.8620 0.8638 0.3741; 0.8785 0.8464 0.1280; 0.8296 0.6113 0.7934; 0.9158 0.6026 0.3502; 0.8256 0.5920 0.0733; 0.8680 0.3558 0.8699; 0.8874 0.3854 0.6277; 0.8745 0.3550 0.3781; 0.8873 0.3607 0.1271; 0.9312 0.0932 0.8067; 0.8254 0.1012 0.5720; 0.9375 0.0878 0.3222; 0.8190 0.1019 0.0811; 0.6036 0.8469 0.8527; 0.6395 0.9232 0.6059; 0.6119 0.8902 0.3667; 0.6350 0.8971 0.1114; 0.5984 0.6728 0.6142; 0.6699 0.6513 0.3456; 0.5778 0.6564 0.0754; 0.6263 0.4101 0.8721; 0.6532 0.3947 0.6377; 0.6318 0.3937 0.3770; 0.6350 0.3992 0.1215; 0.6816 0.1599 0.8220; 0.5650 0.1729 0.5688; 0.6871 0.1508 0.3323; 0.5701 0.1574 0.0563; 0.3478 0.8631 0.8884; 0.3973 0.8514 0.6434; 0.3616 0.8502 0.3850; 0.3842 0.8562 0.1309; 0.4429 0.6141 0.8250; 0.3207 0.6070 0.5757; 0.4251 0.5993 0.3063; 0.3188 0.5961 0.0616; 0.3792 0.3570 0.8788; 0.3874 0.3505 0.6269; 0.3610 0.3661 0.3753; 0.3776 0.3657 0.1205; 0.4349 0.0887 0.8177; 0.3151 0.0808 0.5747; 0.4287 0.0795 0.3289; 0.3229 0.0922 0.0774; 0.1120 0.8793 0.8688; 0.1286 0.8845 0.6273; 0.1129 0.8934 0.3779; 0.1361 0.8848 0.1327; 0.1183 0.6321 0.8622; 0.0548 0.6452 0.5914; 0.1665 0.6491 0.3454; 0.0697 0.6478 0.1054; 0.1113 0.3779 0.8778; 0.1365 0.3844 0.6171; 0.1198 0.3883 0.3682; 0.1362 0.3981 0.1214; 0.1824 0.1532 0.8271; 0.0718 0.1554 0.5714; 0.1867 0.1548 0.3236; 0.0792 0.1668 0.0781"}}, "notes_on_the_results": {"doubts": ["The methods disagree widely on the polar phase's e33, in C/m²: from -1.91 to -0.94.", "In r²SCAN+rVV10, r²SCAN and HSE06 the tetragonal cell has distorted with the cell's own period, and only 67 to 77% of the Hf and Zr that could have eight bonds keep them. That can halve its permittivity."]}, "run_times": ["one phase's search with PET-MAD, and its r²SCAN+rVV10 relaxations in our DFT code, 6 runs (94 atoms): 692 to 3,732 s each on 8 vCPUs (AMD EPYC, Intel Xeon).", "r²SCAN+rVV10 relaxations and responses to fields and strains, for 3 phases, in our DFT code (94 atoms): 3,822 s on 16 vCPUs (Intel Xeon).", "the phases relaxed again in r²SCAN, in our DFT code, with steps from PET-MAD (94 atoms): 195 s on 8 vCPUs (AMD EPYC).", "r²SCAN relaxations and responses to fields and strains, for 3 phases, in our DFT code (94 atoms): 1,599 s on 16 vCPUs (AMD EPYC).", "the phases relaxed again in PBEsol, in our DFT code, with steps from PET-MAD (94 atoms): 104 s on 8 vCPUs (AMD EPYC).", "PBEsol relaxations and responses to fields and strains, for 3 phases, in our DFT code (94 atoms): 953 s on 16 vCPUs (AMD EPYC).", "the phases relaxed again in LDA, in our DFT code, with steps from PET-MAD (94 atoms): 174 s on 8 vCPUs (AMD EPYC).", "LDA relaxations and responses to fields and strains, for 3 phases, in our DFT code (94 atoms): 975 s on 16 vCPUs (AMD EPYC).", "HSE06 relaxations and responses to fields and strains, for 3 phases, in our DFT code (94 atoms): 441 s on one H200."]}